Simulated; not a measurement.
{"formula": "Fr2V3O8", "space_group": "P4bm", "property": "Bader charges", "method": {"name": "r²SCAN+U (U = 1 eV on V), with Bader's analysis of the density", "program": "our DFT code", "known_error": "In our tests on over 100 crystals, our DFT code's and VASP's mean charges of an element differed by 0.01 e in the median, and by about 0.3 e at most, in perchlorates, where our DFT code's match a calculation with all the electrons."}, "notes": ["Sites are numbered by element in the order of the structure's list, and are given only where an element's atoms differ by 0.05 e or more.", "A Bader charge is not an oxidation state: in a salt it's usually smaller, and in an alloy it also counts how the atoms share the space.", "Our own script averages the atoms' charges, and gives any maximum of the density on a bond between two like atoms of a non-metal or metalloid to those atoms.", "The values leave out spin–orbit coupling.", "The remaining notes are on the crystal's structure and ground state.", "Nearly all the compounds of Fr from which the hull is built are copies of like elements' compounds, so a missing competing phase is likelier than usual.", "r²SCAN+U can choose the wrong magnetic order, or give one to a crystal that really has none.", "A U can give moments to a compound with one d electron that really has none, as it does the metal SrVO₃, and VO₂, whose ions really pair."], "caution": "The crystal's structure or ground state is in some doubt; see the notes after the results.", "values": {"mean_charges_e": {"Fr": 0.92, "V": 2.23, "O": -1.06}, "charges_of_unlike_sites_e": {"V1": 2.15, "V2": 2.27, "O1": -0.9, "O2": -1.16, "O3": -1.0, "O4": -1.11}, "mean_basin_volumes_Å3": {"Fr": 40.7, "V": 8.0, "O": 17.9}}, "structure": {"cell": {"a": 8.926, "c": 6.294}, "sites": [["Fr", "4c", 0.1719, 0.6719, 0], ["V", "2a", 0, 0, 0.477], ["V", "4c", 0.3668, 0.8668, 0.4783], ["O", "2a", 0, 0, 0.7317], ["O", "2b", 0.5, 0, 0.3743], ["O", "4c", 0.3713, 0.8713, 0.7372], ["O", "8d", 0.0837, 0.1932, 0.3836]], "relaxed_in": "r²SCAN+U (U = 1 eV on V)", "starting_structure": "a guess, made by putting other elements into another crystal's structure, with its cell estimated from like compounds, by learned potentials and a fit to DFT's volumes"}, "ground_state": {"method": "r²SCAN+U", "program": "our DFT code", "energy_above_hull_meV_per_atom": 0, "magnetic_order": "ferromagnetic", "kind_of_order_is_decided_in_this_method": false}, "notes_on_the_results": {"notes": ["The remaining notes are on the crystal's structure and ground state.", "The magnetic order is undecided, since the lowest states are too close to rank with confidence."]}, "run_times": {"this_property": ["Our DFT code, r²SCAN+U single point with Bader charges (26 atoms, 128 k-points, spin-polarised): 46 s on 16 vCPUs (AMD EPYC)."]}}